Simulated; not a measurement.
{"formula": "Tl2TcClF5", "space_group": "I4mm", "property": "effective masses", "method": {"name": "r²SCAN without spin–orbit coupling or phonons, as the bare bands' conductivity masses, averaged over each edge's carriers at 300 K", "program": "The DFT code and BoltzTraP2 26.3.1"}, "notes": ["A carrier's mass is the harmonic mean over directions.", "The distance to the next band is the least at one k-point, among the states within 0.1 eV of the edge.", "Spin–orbit coupling on its heavy atoms can change the masses markedly.", "Spin–orbit coupling splits a degenerate valence top, and can make the holes' density-of-states mass lighter.", "The moments are held in their order, which a real crystal may have lost at 300 K. Another order, even of nearly the same energy, can halve or double a heavy mass.", "Values are capped at 50 mₑ. A heavier mass is only rough, and the interpolation's noise can make it far too light.", "The remaining notes are on the crystal's structure and ground state.", "With spin–orbit coupling a gap in r²SCAN is usually too narrow, so it needn't be nearer the real one than the gap without.", "r²SCAN can choose the wrong magnetic order, or give one to a crystal that really has none."], "caution": "Some of these results are doubtful; see the notes after them.", "values": {"electron_mass_mₑ": "over 50", "electron_masses_by_direction_mₑ": {"in the ab plane": "over 50", "along c": "over 50"}, "electron_density_of_states_mass_mₑ": 32, "effective_density_of_conduction_states_at_300_K_per_cm3": 4.6e+21, "distance_to_the_next_conduction_band_of_its_spin_eV": 0.0, "hole_mass_mₑ": 8.9, "hole_masses_by_direction_mₑ": {"in the ab plane": 6.0, "along c": "over 50"}, "hole_density_of_states_mass_mₑ": 16, "effective_density_of_valence_states_at_300_K_per_cm3": 1.6e+21, "distance_to_the_next_valence_band_of_its_spin_eV": 0.0}, "structure": {"cell": {"a": 6.467, "c": 8.357}, "sites": [["Tl", "4b", 0, 0.5, 0], ["Tc", "2a", 0, 0, 0.2481], ["Cl", "2a", 0, 0, 0.9665], ["F", "2a", 0, 0, 0.4794], ["F", "8c", 0.2124, 0.2124, 0.2501]], "relaxed_in": "r²SCAN", "starting_structure": "a calculated one from the Alexandria database"}, "ground_state": {"method": "r²SCAN", "program": "dft", "energy_above_hull_meV_per_atom": 34, "magnetic_order": "antiferromagnetic"}, "notes_on_the_results": {"notes": ["Electrons: 59 mₑ in the ab plane and 67 along c, with a harmonic mean of 61. Their density-of-states mass, with all bands and valleys, is 32.2 mₑ. At the edge's own wavevector, the next band of its spin lies 0.01 eV higher. Among the states within 0.1 eV of the edge, that vertical distance falls to zero.", "Holes: 5.99 mₑ in the ab plane and 650 along c, with a harmonic mean of 8.94. Their density-of-states mass, with all bands and valleys, is 15.8 mₑ. Two bands of one spin meet at the edge, to within 5 meV.", "The magnetic cell is twice as large as the crystal's primitive cell. That folds the bands, so the next band can be the same one, brought from another wavevector.", "The remaining notes are on the crystal's structure and ground state.", "Without a U, the gap in r²SCAN of a compound with moments on an open d shell can be several times too narrow."], "on_the_method": {"known_error": "We have no test on magnets or on bands as narrow as its electrons' and holes', whose masses depend strongly on the functional, and whose real carriers often hop as small polarons."}}, "run_times": {"this_property": ["r²SCAN single point with band energies, 5 runs (18 atoms, 96 k-points, spin-polarised): from 10 s (bands at 24 k-points) to 2.9 min (bands at 320 k-points) on 16 vCPUs, summing to 6.1 min.", "r²SCAN single point with band energies (18 atoms, 96 k-points, bands at 2 k-points, spin-polarised): 30 s on 4 vCPUs (Intel Xeon).", "BoltzTraP2, band interpolation and Boltzmann transport (18 atoms, 12 bands, 258 irreducible k-points): 7 s on 4 vCPUs (AMD EPYC).", "Together these used 1.7 vCPU-hours."]}}